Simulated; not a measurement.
{"formula": "CuSCN", "space_group": "Pbca", "property": "a U for most anions' p and metals' d shells, and the gap", "method": {"name": "ACBN0, starting from the crystal as relaxed in r²SCAN", "program": "Octopus 16.4; Quantum ESPRESSO 7.5", "run_in": "PBEsol+U by ACBN0", "as_run": ["Octopus calculated a U, less its J, for each shell below, from its own orbitals and occupations by ACBN0, self-consistently in PBEsol, without spin or spin–orbit coupling and with no atom moved."], "by_quantity": ["band gap: PBEsol with ACBN0's U's"], "in_general": "ACBN0 gives most anions' p shells and most metals' filled or filling d shells a U, from their Hartree–Fock energy, self-consistently in PBEsol without spin–orbit coupling. Its orbitals aren't orthogonalised, which can change gaps by 1 eV. A magnet starts from its ground state's order, and its orbitals' states aren't searched. On 67 crystals, four magnetic, our tests missed measured gaps by 0.5 eV on average, and by up to 2.4. Octopus calculates the U's and the bands, and Quantum ESPRESSO checks the gap with the same U's. Our own scripts read the gaps from them."}, "notes": ["Octopus calculated a U, less its J, for each shell below, from its own orbitals and occupations by ACBN0, self-consistently in PBEsol, without spin or spin–orbit coupling and with no atom moved.", "The band edges were sought on the k-mesh, and at the ground state's own edges and nearest valleys."], "structure": {"cell": {"a": 6.581, "b": 10.969, "c": 7.146}, "sites": [["Cu", "8c", 0.1411, 0.1858, 0.1534], ["C", "8c", 0.1379, 0.5755, 0.7956], ["N", "8c", 0.1186, 0.0221, 0.2336], ["S", "8c", 0.1698, 0.7149, 0.8814]], "relaxed_in": "r²SCAN", "starting_structure": "a calculated one from the Materials Project"}, "values": {"band_gap_by_ACBN0_in_eV": 2.89, "mean_U_of_the_most_electronegative_anion's_p_shell_by_ACBN0_in_eV": 0.8}, "notes_on_the_results": {"notes": ["Hubbard U: Cu 3d 5.48, C 2p 1.02, N 2p 0.77 and S 3p 0.83 eV. No other shell gets one. A state counts towards a U by its share on that shell, so the U is smaller, often by half, where the shell's band mixes with another.", "Band gap: those U's give 2.89 eV (Quantum ESPRESSO, which checks it, gives 2.89 eV). It is indirect, and the least direct one is 2.95 eV. In plain PBEsol, on the same structure, the gap is 2.31 eV."]}, "run_times": {"this_calculation": ["Octopus, PBEsol ACBN0 self-consistent DFT+U ground state with a second run without U (32 atoms, 2×2×2 k-mesh, 40×42×66 real-space grid): 1.8 h on 32 vCPUs (AMD EPYC)."]}}